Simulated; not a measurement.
{"compound": "Os(C10H16)(cod)", "formula": "C18H28Os", "g_per_mol": 434.7, "ligands_with_charges_guessed_from_their_bond_lengths": {"C10H16": "C=C[CH-]CCC(C)=C([CH2-])C, bound by 6 C in the start", "cod": "C1CC=CCCC=C1, bound by 4 C in the start"}, "crystal": "This packing is hypothetical. The start is the measured structure of Ru(C10H16)(cod) (at 200 K, Hirano et al., 2013, doi:10.1039/c3nj00429e; COD 7053168), with its Ru replaced by Os. A real crystal of the compound, if there is one, may pack or join in another way, which would probably make it less volatile. As it's used here, it's in Pbca and is made of molecules, with 8 C18H28Os in a primitive cell.", "method": "Plane-wave PAW DFT in VASP 6.6.1, at 520 eV, without spin–orbit coupling. rev-vdW-DF2 relaxed the crystal, with its cell and in its starting symmetry unless a mode at Γ proved clearly unstable, and the free molecule. r²SCAN-D4, r²SCAN+rVV10 and, in all but the dearest crystals, PBE0-D4 are single points on those structures. The compound is taken to stay this crystal and to evaporate whole: melting, other crystal forms, the loss of a ligand and decomposition weren't calculated, so a value doesn't show that it can be sublimed. Each molecule is in a cube that keeps it over 9 Å from its images, with a dipole correction. The crystal's k-mesh is 2×2×1 for its energies, in a primitive cell of 8.8×14.1×23.8 Å, and repeats over at least 10.5 Å for its relaxation. PBE0's exact exchange is cut off at 7 Å in both phases. No larger or smaller molecule was tried in the vapour. Its vibrations weren't calculated, so it has no vapour pressure, and the crystal's stability is untested.", "known_errors": ["In a check against measurements, rev-vdW-DF2 met our marks for enthalpies and temperatures, but missed our mark for changes between like compounds. They're mostly halides, carbonyls, cyclopentadienyls and β-diketonates, with no amide or alkoxide. Some vibrations, single points and gases' shapes were redone after its first scores.", "On 69 measured crystals the enthalpy's mean error was 13% in rev-vdW-DF2, 13% in r²SCAN-D4, 19% in r²SCAN+rVV10 and 11% in PBE0-D4, with biases of +8%, +3%, +17% and +3%. Part of that is the measurements', as two of one compound differ by 13% on average, in the 39 that have several. In rev-vdW-DF2 the change between 92 like pairs was off by 14 kJ/mol (81% of its mean size), with the right sign in 40 of the 53 changes of 10 kJ/mol or more.", "On 29, the kelvins at which a measured pressure is reached were off by 8%, 12%, 8% and 12%, in that order of methods, and the pressures by a mean 1.0, 1.6, 1.0 and 1.7 powers of ten. For the 16 metal-organics, hypothetical packings included, log10 of the calculated pressure over the measured one averaged +1.2, +1.9, +0.1 and +2.4, and 9 M(acac)3's entropies of sublimation were 12 to 20% too high, which r²SCAN+rVV10's high enthalpies offset.", "Hypothetical packings were off by 24% in 25 enthalpies and 15% in 6 temperatures, in rev-vdW-DF2. The worst temperature, ZrBr4's, was off by -44%.", "A second DFT program, our DFT code, repeated 44 early crystals' static energies on the same structures. It differed by a mean 1.5% in r²SCAN+rVV10, but was always lower in rev-vdW-DF2: by 4 to 7% for compounds with carbon, and by up to 18% for halides.", "In small crystals, 680 eV (six tested) or finer grids (five) moved the static energies by 0.6% at most. Another 3 Å on the least vacuum and the mesh's least repeat (eleven) moved them by up to 0.3%, or 2% in SbI3. A larger cell for the vibrations moved six crystals' entropies by up to 1.6%, and their lowest optical modes by up to 7%, but in 39 whose first cell had forces of over 0.04 eV/Å it moved the entropy by up to 6%, and in 17 of those a low mode by 10 to 58%. ", "For a random 30 early molecules of over 35 atoms, a longer search of the gas's shapes, from another seed, gained at most 0.6 kJ/mol (0.3% of the static energy). "], "spin": {"net_unpaired_electrons": "0", "about": "No other spin of the crystal's own molecule was calculated."}, "sublimation": [{"change": "Os(C10H16)(cod), crystal → Os(C10H16)(cod), gas", "static_energy_kJ_per_mol": {"rev-vdW-DF2": 117.1, "r²SCAN-D4": 104.0, "r²SCAN+rVV10": 123.2, "PBE0-D4": 96.9, "range": "26.3 kJ/mol, 24% of their mean size"}, "enthalpy_at_298_K_kJ_per_mol_guessed_as_2RT_less": {"rev-vdW-DF2": 112.2, "r²SCAN-D4": 99.1, "r²SCAN+rVV10": 118.3, "PBE0-D4": 91.9, "range": "26.4 kJ/mol, 25% of their mean size"}}], "parts_of_the_first_static_energy_kJ_per_mol": {"parting_the_rigid_molecules_in_rev-vdW-DF2": 120.1, "their_relaxing_in_the_gas_in_rev-vdW-DF2": -2.9, "the_D4_term_of_r²SCAN-D4": 74.5, "the_D4_term_of_PBE0-D4": 116.5}, "in_rev-vdW-DF2": {"mean_bonds_Å": {"relaxed_crystal": {"Os–C": 2.228}, "gas": {"Os–C": 2.229}}, "crystal": {"density_g_per_cm3": 1.955, "short_contacts_between_molecules_Å": {"C···H": 2.66, "H···H": 2.13, "C···C": 3.51}, "space_group": "Pbca", "hall_symbol": "-P 2ac 2ab", "cell_Å_and_degrees": [8.791, 14.131, 23.781, 90.0, 90.0, 90.0], "fractional_sites": "Os 0.4094 0.9600 0.1346; C 0.4705 0.7585 0.0570; C 0.5376 0.7458 0.1770; C 0.7427 0.9455 0.0884; C 0.6231 0.1397 0.1222; C 0.7689 0.9530 0.1523; C 0.5829 0.1333 0.1850; C 0.1806 0.8933 0.0375; C 0.2026 0.8097 0.0773; C 0.2436 0.0719 0.1556; C 0.3123 0.8584 0.1956; C 0.5849 0.9789 0.0710; C 0.5285 0.0704 0.0877; C 0.6205 0.9515 0.1856; C 0.5375 0.0337 0.2017; C 0.2314 0.9817 0.0680; C 0.1719 0.0000 0.1226; C 0.3664 0.8064 0.0989; C 0.4033 0.8032 0.1570; H 0.5920 0.7680 0.0661; H 0.4472 0.6814 0.0567; H 0.4489 0.7848 0.0141; H 0.5122 0.6702 0.1698; H 0.5575 0.7548 0.2223; H 0.6436 0.7619 0.1545; H 0.7566 0.8710 0.0752; H 0.8313 0.9855 0.0650; H 0.6027 0.2125 0.1069; H 0.7454 0.1264 0.1154; H 0.8402 0.8931 0.1664; H 0.8345 0.0173 0.1629; H 0.4864 0.1810 0.1940; H 0.6783 0.1583 0.2118; H 0.0610 0.8989 0.0230; H 0.2507 0.8834 0.9994; H 0.1216 0.8139 0.1126; H 0.1783 0.7420 0.0555; H 0.2099 0.0781 0.1998; H 0.2775 0.1386 0.1361; H 0.1879 0.8560 0.1931; H 0.3538 0.8597 0.2391; H 0.5485 0.9524 0.0298; H 0.4518 0.1054 0.0578; H 0.6131 0.8935 0.2158; H 0.4750 0.0295 0.2416; H 0.2632 0.0421 0.0414; H 0.0872 0.9532 0.1415"}, "gas": {"Os(C10H16)(cod)": {"search": "The learned potential OrbMol-v2 relaxed 16 shaken starts, with any groups turned, and no other isomer tried. DFT relaxed the shape that it has in the crystal's start, and the potential's lowest. They ended within 0.3 kJ/mol.", "ligand_atoms_at_bonding_distance": "Os has 10 C", "dipole_D": 1.31, "structure_Å": "Os -0.050 0.286 -0.064; C 1.509 -2.550 -1.131; C -1.315 -2.326 -1.906; C -0.056 -2.016 2.067; C -0.679 0.840 2.992; C -1.561 -1.799 1.823; C -1.942 1.260 2.221; C 2.896 0.349 -1.294; C 2.002 -0.374 -2.296; C -0.008 2.499 -0.051; C -0.986 0.218 -2.071; C 0.781 -0.831 1.616; C 0.470 0.508 2.042; C -1.833 -0.816 0.686; C -2.029 0.584 0.870; C 2.000 1.134 -0.357; C 1.014 1.995 -0.913; C 0.951 -1.214 -1.568; C -0.437 -1.098 -1.852; H 1.709 -3.187 -2.014; H 2.469 -2.420 -0.608; H 0.839 -3.104 -0.464; H -1.043 -2.889 -2.817; H -2.378 -2.064 -1.995; H -1.189 -3.008 -1.055; H 0.276 -2.911 1.517; H 0.143 -2.236 3.136; H -0.368 1.657 3.663; H -0.889 -0.019 3.650; H -2.035 -2.763 1.576; H -2.063 -1.452 2.742; H -1.933 2.351 2.063; H -2.857 1.044 2.809; H 3.635 1.001 -1.799; H 3.478 -0.385 -0.712; H 1.518 0.350 -2.968; H 2.597 -1.045 -2.945; H -0.845 3.029 -0.517; H 0.252 2.863 0.946; H -0.495 0.914 -2.757; H -2.080 0.259 -2.148; H 1.845 -1.068 1.481; H 1.328 1.177 2.167; H -2.411 -1.244 -0.134; H -2.712 1.077 0.169; H 2.429 1.384 0.620; H 0.939 2.132 -1.995"}}}, "run_times": ["r²SCAN single point on a molecule, to choose its spin, in VASP (47 atoms): 57 s on 16 vCPUs (AMD EPYC).", "rev-vdW-DF2 relaxation of a crystal and its cell in VASP (376 atoms): 6,195 s on 32 vCPUs (AMD EPYC).", "single points on a crystal, up to r²SCAN+rVV10, in VASP (376 atoms): 1,928 s on 32 vCPUs (AMD EPYC).", "single points on a crystal, up to PBE0, in VASP (376 atoms): 17,541 s on 32 vCPUs (AMD EPYC).", "rev-vdW-DF2 single point on a molecule in its crystal's shape, in VASP (47 atoms): 102 s on 16 vCPUs (AMD EPYC).", "a search of a molecule's shapes, with the learned potential OrbMol-v2 (47 atoms): 71 s on 8 vCPUs (Intel Xeon).", "rev-vdW-DF2 relaxation of a molecule in VASP, 2 runs (47 atoms): 833 to 898 s each on 16 vCPUs (AMD EPYC).", "single points on a molecule, up to r²SCAN+rVV10, in VASP (47 atoms): 278 s on 16 vCPUs (AMD EPYC).", "single points on a molecule, up to PBE0, in VASP (47 atoms): 172 s on 16 vCPUs (Intel Xeon)."]}